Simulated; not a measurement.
{"material": "amorphous Sb₅₁Te₄₉", "family": "selector and phase-change alloys", "design": {"base": "Sb", "second": "Te", "second_percent": 49, "third": null, "third_percent": 0, "fourth": null, "fourth_percent": 0}, "nominal_atomic_percent": {"Sb": 51.0, "Te": 49.0}, "method": "One cell of this glass, which learned potentials quenched from the melt and DFT then relaxed. One cell's values scatter about the glass's. The melts were cooled under a load, which was chosen to bring six trial glasses near their measured densities. So fast a quench leaves more disorder than a real glass has, and the composition may really crystallise or unmix. The cells were relaxed in r²SCAN+rVV10 at one k-point, without spin, first by VASP and then more tightly by our DFT code, which moved this cell's atoms by up to 0.18 Å. The density, the neighbours, the spectrum and HSE06's levels are our DFT code's, of the cells as it left them. The moduli, the formation energy and any dielectric constant are VASP's, of the cells as VASP had left them. A cell counts as relaxed if no force is over 0.15 eV/Å. A learned potential proposes how the ions follow a strain or a field, and directions in which it slides are pinned. That can leave one cell's modulus a fifth too high. The moduli are Voigt's averages, an upper bound. Neighbours are counted within 0.4 Å of the sum of their covalent radii but not across four-membered rings, and their means are over the atoms. The mean bond length averages each kind of bond's median. The formation energy is from the elements' crystals and molecules, whose runs had their own cutoff and k-meshes, with no correction. The electrons' responses are plain r²SCAN's. The spectrum is our DFT code's, of independent electrons on a 2×2×2 mesh, with the empty bands raised by HSE06's shift. Tauc's line is fitted where α is 100,000 to 400,000 per cm. The index is at 1550 nm, from that spectrum alone. The index leaves out the defects' absorption, below the Tauc gap or under 0.25 eV in r²SCAN. A nearly gapless cell's index can be a fifth from the others'. In plain r²SCAN this cell's gap is 0.48 eV at Γ, but 0.34 eV on the spectrum's mesh, so a gap at Γ overstates its band gap.", "check_against_measurements": {"summary": "Against measurements on chalcogenide films and glasses, this method's mean error, and its root-mean-square error in a change, were: density 3% low and 4% (32 cases, and 1 with no value); Young's modulus 14% low and 20% (32 cases); index 7% high and 11% (18 cases); dielectric constant κ 4% high and 24% (8 cases, and 2 with no value); Tauc gap 22% low and 29% (27 cases). Over amorphous materials of all sorts, they were 1% high and 2% for 50 bond lengths, and 1% high and 13% for 53 coordination numbers. Between like materials the Tauc gap did no better than predicting no change. There were too few cases to judge dielectric constant κ. No formation energy or thermal conductivity was compared. The check didn't have our DFT code's relaxation, spectra and levels, so the errors with those are untested.", "properties": {"density": {"bar": "met", "least_change_taken_as_resolved": "10%"}, "Young's modulus": {"bar": "missed, with an error in a change of 20%, against a bar of 13% and 44% for predicting no change", "least_change_taken_as_resolved": "22%"}, "refractive index": {"bar": "missed, with an error in a change of 11%, against a bar of 3.5% and 22% for predicting no change", "least_change_taken_as_resolved": "13%"}, "mean bond length": {"bar": "missed, with an error in a change of 2.7% among films, against a bar of 2% and 22% for predicting no change", "least_change_taken_as_resolved": "4%"}, "mean coordination number": {"bar": "missed, with an error in a change of 13% (15% among films), against a bar of 10% and 69% for predicting no change", "least_change_taken_as_resolved": "17%"}}, "failed": {"Tauc gap, between like materials": "an error in a change of 29%, against a bar of 9% and 24% for predicting no change"}}, "atoms_in_the_cell": {"Sb": 50, "Te": 48}, "density_g_per_cm3": 5.84, "youngs_modulus_gpa": null, "mean_coordination": 2.612, "mean_bond_length_angstrom": 2.877, "formation_energy_ev_per_atom": 0.025, "refractive_index": 5.118, "tauc_gap_ev": 0.62, "bulk_modulus_gpa": null, "shear_modulus_gpa": null, "electronic_dielectric_constant": null, "hse06_gap_between_levels_at_gamma_ev": 0.671, "failures": [], "structure_from_the_learned_potential": {"cubic_cell_side_angstrom": 14.894, "positions_angstrom": {"Sb": [[1.234, 1.509, 1.592], [12.228, 4.232, 6.809], [1.477, 8.118, 4.115], [0.925, 13.211, 11.864], [13.469, 9.209, 4.303], [2.736, 14.042, 0.662], [0.115, 5.118, 9.19], [0.528, 5.797, 2.615], [3.473, 5.137, 2.069], [12.319, 2.177, 12.495], [12.676, 6.648, 12.963], [1.29, 7.029, 11.017], [1.986, 12.521, 6.957], [7.323, 0.932, 3.657], [3.228, 0.912, 5.859], [10.25, 10.031, 5.277], [10.991, 1.287, 4.428], [2.474, 8.347, 8.661], [3.555, 5.286, 11.636], [9.78, 14.163, 10.937], [3.327, 2.484, 3.366], [0.438, 2.385, 10.685], [6.321, 4.203, 1.691], [3.288, 9.899, 13.069], [6.337, 3.469, 4.674], [11.222, 10.641, 13.902], [13.691, 8.487, 0.053], [6.349, 12.468, 10.582], [8.471, 6.787, 14.607], [7.548, 6.097, 10.883], [10.956, 8.658, 11.848], [10.763, 12.794, 4.674], [4.046, 11.566, 3.368], [7.728, 11.562, 5.421], [0.306, 4.662, 13.493], [1.273, 6.995, 0.084], [6.734, 0.246, 7.897], [13.533, 9.682, 10.896], [10.999, 5.19, 14.839], [10.914, 12.547, 1.869], [12.876, 14.04, 8.477], [8.344, 1.991, 14.04], [6.048, 13.775, 13.129], [9.251, 6.914, 8.52], [7.523, 10.63, 0.732], [10.913, 10.862, 7.944], [7.077, 8.494, 12.5], [2.918, 5.064, 6.738], [13.632, 13.236, 4.381], [8.825, 4.979, 5.08]], "Te": [[1.803, 13.837, 3.996], [13.381, 3.333, 0.346], [10.755, 0.09, 13.625], [0.644, 0.088, 8.878], [4.795, 11.638, 14.726], [9.561, 3.319, 7.26], [14.247, 11.444, 6.532], [12.227, 0.215, 2.064], [5.084, 2.991, 7.155], [4.686, 7.537, 13.784], [6.532, 4.519, 13.764], [12.95, 12.426, 11.34], [8.753, 11.705, 12.864], [6.441, 9.841, 3.459], [2.628, 3.272, 14.675], [3.463, 0.052, 12.885], [2.609, 9.546, 1.921], [3.134, 2.775, 10.161], [10.074, 9.145, 1.168], [13.802, 11.152, 2.33], [7.409, 6.768, 2.283], [4.434, 13.861, 9.012], [12.356, 5.097, 9.938], [1.523, 10.9, 9.43], [5.359, 1.083, 1.587], [3.544, 10.374, 5.905], [1.15, 3.399, 5.387], [9.183, 2.896, 1.707], [12.701, 7.126, 2.355], [8.608, 9.637, 9.214], [6.323, 10.217, 7.53], [11.464, 1.344, 9.727], [4.212, 6.506, 4.655], [7.274, 6.858, 6.522], [11.484, 6.811, 5.917], [9.913, 3.86, 12.511], [9.042, 13.499, 7.802], [0.066, 0.712, 13.055], [4.981, 9.965, 10.769], [13.226, 0.887, 6.16], [7.468, 0.915, 10.956], [0.437, 7.156, 7.018], [5.155, 6.172, 9.487], [12.556, 8.601, 8.425], [8.036, 13.239, 1.641], [0.644, 12.316, 14.553], [5.576, 14.147, 5.301], [12.175, 3.764, 3.888]]}}, "structure_relaxed_by_dft": {"cubic_cell_side_angstrom": 15.143, "positions_angstrom": {"Sb": [[1.357, 1.55, 1.64], [12.373, 4.26, 6.913], [1.534, 8.235, 4.037], [0.816, 13.285, 12.14], [13.866, 9.175, 4.281], [2.755, 14.286, 0.719], [15.138, 5.296, 9.286], [0.857, 5.796, 2.589], [3.684, 5.292, 2.216], [12.517, 2.29, 12.895], [12.824, 6.75, 13.271], [1.273, 7.221, 11.04], [2.15, 12.687, 6.858], [7.411, 0.931, 3.771], [3.264, 1.03, 5.881], [10.443, 10.365, 5.493], [11.174, 1.307, 4.64], [2.483, 8.421, 8.676], [3.387, 5.381, 11.85], [9.973, 14.461, 10.757], [3.527, 2.51, 3.35], [0.295, 2.262, 10.69], [6.739, 4.175, 1.667], [3.104, 10.241, 13.056], [6.349, 3.509, 4.615], [11.464, 10.828, 14.284], [13.938, 8.459, 0.176], [6.524, 12.877, 10.912], [8.609, 7.218, 14.865], [7.511, 6.636, 11.357], [11.195, 8.852, 12.204], [11.138, 13.055, 4.844], [4.185, 11.647, 3.363], [7.841, 11.634, 5.452], [0.331, 4.576, 13.751], [1.227, 6.965, 0.006], [6.815, 0.361, 8.017], [13.707, 9.844, 11.142], [10.946, 5.459, 15.077], [11.004, 12.871, 2.024], [13.167, 14.395, 8.401], [8.643, 1.897, 14.226], [5.944, 13.884, 13.553], [9.622, 6.801, 8.475], [7.796, 10.802, 0.809], [10.945, 11.152, 8.23], [6.762, 9.073, 12.808], [3.007, 5.125, 6.86], [14.027, 13.442, 4.309], [8.884, 4.858, 5.192]], "Te": [[2.033, 13.853, 3.98], [13.594, 3.386, 0.295], [10.879, 0.138, 13.786], [0.702, 15.113, 9.024], [4.817, 11.628, 14.838], [9.747, 3.228, 7.387], [14.617, 11.795, 6.535], [12.194, 0.319, 2.162], [5.003, 2.911, 7.3], [4.414, 7.812, 13.865], [6.772, 5.136, 13.734], [13.167, 12.589, 11.549], [9.044, 11.866, 13.293], [6.679, 9.876, 3.547], [2.634, 3.28, 14.938], [3.46, 0.001, 13.173], [2.512, 9.825, 1.935], [2.992, 2.866, 10.4], [10.269, 9.452, 1.406], [13.965, 11.24, 2.4], [7.771, 6.698, 2.352], [4.675, 14.006, 9.149], [12.485, 5.39, 10.037], [1.642, 11.002, 9.358], [5.489, 1.055, 1.694], [3.729, 10.546, 5.906], [1.221, 3.546, 5.466], [9.333, 2.86, 1.651], [12.873, 7.169, 2.451], [8.772, 9.539, 9.259], [6.561, 10.222, 7.624], [11.777, 1.352, 9.861], [4.501, 6.39, 4.771], [7.405, 6.707, 6.752], [11.38, 6.84, 6.194], [10.064, 3.97, 12.788], [9.118, 13.756, 7.99], [0.016, 0.655, 13.093], [4.964, 10.311, 10.887], [13.587, 0.978, 6.159], [7.629, 0.822, 11.05], [0.4, 7.211, 7.107], [5.256, 6.078, 9.838], [12.932, 9.153, 8.531], [8.145, 13.358, 1.951], [0.46, 12.754, 14.937], [5.669, 14.48, 5.432], [12.303, 3.802, 3.999]]}}, "structure_as_vasp_had_left_it": {"cubic_cell_side_angstrom": 15.135, "positions_angstrom": {"Sb": [[1.344, 1.544, 1.65], [12.392, 4.245, 6.904], [1.519, 8.252, 4.051], [0.843, 13.282, 12.124], [13.833, 9.195, 4.296], [2.77, 14.28, 0.729], [0.026, 5.284, 9.302], [0.826, 5.798, 2.607], [3.665, 5.295, 2.239], [12.504, 2.238, 12.862], [12.872, 6.761, 13.252], [1.295, 7.231, 11.059], [2.117, 12.702, 6.867], [7.415, 0.936, 3.727], [3.268, 1.015, 5.894], [10.421, 10.331, 5.477], [11.15, 1.314, 4.615], [2.512, 8.43, 8.685], [3.411, 5.378, 11.87], [9.95, 14.439, 10.849], [3.512, 2.517, 3.366], [0.31, 2.281, 10.73], [6.71, 4.22, 1.688], [3.102, 10.182, 13.098], [6.35, 3.496, 4.635], [11.472, 10.837, 14.232], [13.949, 8.496, 0.175], [6.483, 12.804, 10.859], [8.64, 7.206, 14.864], [7.546, 6.6, 11.369], [11.209, 8.836, 12.167], [11.067, 13.044, 4.819], [4.178, 11.679, 3.365], [7.836, 11.639, 5.51], [0.334, 4.575, 13.734], [1.237, 6.965, 0.023], [6.821, 0.326, 7.995], [13.73, 9.836, 11.107], [11.005, 5.448, 15.071], [11.012, 12.845, 1.986], [13.136, 14.366, 8.43], [8.566, 2.039, 14.146], [5.952, 13.877, 13.489], [9.61, 6.75, 8.481], [7.782, 10.829, 0.754], [10.949, 11.117, 8.216], [6.786, 9.035, 12.834], [3.021, 5.119, 6.893], [13.978, 13.466, 4.33], [8.898, 4.852, 5.165]], "Te": [[1.972, 13.904, 3.99], [13.59, 3.372, 0.29], [10.787, 0.159, 13.8], [0.683, 15.12, 9.035], [4.802, 11.644, 14.837], [9.756, 3.213, 7.368], [14.569, 11.784, 6.55], [12.22, 0.3, 2.154], [5.043, 2.896, 7.318], [4.433, 7.767, 13.914], [6.782, 5.079, 13.773], [13.162, 12.583, 11.527], [9.022, 11.79, 13.176], [6.656, 9.942, 3.52], [2.639, 3.286, 14.943], [3.447, 0.002, 13.155], [2.473, 9.863, 1.942], [3.015, 2.857, 10.41], [10.264, 9.466, 1.368], [13.941, 11.26, 2.403], [7.771, 6.743, 2.368], [4.642, 13.98, 9.106], [12.499, 5.38, 10.039], [1.642, 11.011, 9.366], [5.464, 1.098, 1.658], [3.711, 10.564, 5.908], [1.228, 3.523, 5.504], [9.309, 2.902, 1.614], [12.857, 7.18, 2.435], [8.78, 9.488, 9.274], [6.553, 10.182, 7.648], [11.733, 1.347, 9.875], [4.484, 6.409, 4.794], [7.401, 6.69, 6.735], [11.377, 6.827, 6.19], [10.124, 4.021, 12.725], [9.128, 13.695, 8.019], [0.019, 0.633, 13.13], [4.947, 10.247, 10.901], [13.551, 0.97, 6.172], [7.577, 0.806, 11.044], [0.439, 7.194, 7.103], [5.278, 6.072, 9.847], [12.946, 9.103, 8.5], [8.157, 13.426, 1.791], [0.469, 12.737, 14.93], [5.675, 14.461, 5.381], [12.328, 3.794, 3.985]]}}, "notes_on_the_results": {"why_null": "Values of youngs_modulus_gpa, bulk_modulus_gpa, shear_modulus_gpa and electronic_dielectric_constant that aren't known to be sound are left out."}, "run_times": ["melt and quench on a learned NEP in LAMMPS, and an anneal on PET-MAD-S 1.6, 6 runs (98 to 102 atoms): 943 to 1,373 s each on 4 vCPUs (AMD EPYC).", "r²SCAN+rVV10 relaxation in our DFT code, 4 runs (98 to 102 atoms): 97 to 251 s each on 8 vCPUs (AMD EPYC, Intel Xeon).", "r²SCAN optical spectrum and HSE06 levels in our DFT code, 4 runs (98 to 102 atoms): 117 to 410 s each on 16 vCPUs (AMD EPYC, Intel Xeon)."]}